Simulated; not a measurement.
{"step": "CH3CCHCCH3* → CH3CCHCCH2* + H*", "covered_by": "O*, 16 in the cell, or 10.9 a nm²", "face": "θ-CuAl₂(001)", "about": "Part of a network of reactions for the thermal atomic layer deposition of CuAl2 on itself. The slab was cut from the crystal at rev-vdW-DF2's lattice (a = 6.044, c = 4.870 Å), and is 7.1 Å thick, with its lowest 55% of atoms held and Al outermost. In rev-vdW-DF2 it had the lowest surface energy of 29 endings of 9 low-index faces that aren't polar, each in its smallest cell, at chemical potentials midway between those of the film's equilibria with its two neighbouring solids. In rev-vdW-DF2's tests of this slab with Cl, CO and an adatom, a finer k-mesh than the energies' moved an energy of adsorption by up to 0.07 eV (5.8%), a wider cell (where the site was the same) by 0.02 eV (1.8%), and more held layers by 0.10 eV (8.0%), where the percentages are of those energies' mean size. The film is taken to be this form of the crystal, though it may grow in another, or be amorphous.", "method": "Plane-wave PAW DFT in our DFT code. rev-vdW-DF2 made the structures and vibrations, from starts that learned potentials proposed, and r²SCAN+rVV10, optB88-vdW and RPBE are single points on those structures. optB88-vdW is close kin to rev-vdW-DF2, so their agreement shows little. RPBE has no dispersion, so it binds large fragments too weakly, to the slab and to each other. A star marks what is adsorbed. Energies are electronic, with no zero-point energy unless they say so. PET-MAD ran with D3 dispersion. The slab is Al64Cu24, with its lowest 48 atoms held, in a cell of 1.46 nm² by 25 Å, with a dipole correction. Its k-mesh is 3×3 for structures and 3×3 for energies, which are extrapolated from a Gaussian smearing of 0.2 eV. Each energy had a search for lower electronic states. rev-vdW-DF2's also tested for a magnet, and the other methods have spin only where it found one. In a bond or a structure the slab's atoms are marked (s) and the layer's (l), and z is from the slab's highest atom under the layer alone. Atoms count as bonded within 1.22 times the sum of their covalent radii plus 0.1 Å, and hollows of different stacking aren't told apart. Wavenumbers are with the slab held still, so by the reduced mass the stretch of a bond to one of its atoms is too low, by up to about half where that atom is much the lighter. The layer is held still too, so the stretch of a heavy atom's bond to one of its light atoms can be several times too low. The layer's copies are spectators, and whatever the equation names is added to them. Every structure has that same count, which stay whole on the slab but are arranged anew, and its energy is taken against the layer alone, as its own search arranged it, which needn't be the lowest way. What is added can squeeze the spectators into the rest of a small cell, which can cost more than on a wide face at this coverage. Only a metal atom that is added, bare or in a complex, may bond to spectators, and not if one of its ligands is their like. Any other bond to one counts as another species, and so as another step. Whether such a layer would form, or last at a process's temperature, isn't tested here. Each reactant and product is at its lowest found, in a cell of its own with the whole layer.", "the_layer_alone_in_rev-vdW-DF2": {"copies_by_their_bonds": {"O to 3 Al": 11, "O to 2 Al": 4, "O to 2 Al and 1 Cu": 1}, "it_rebuilds_the_face": "It moves atoms of the slab by up to about 1.8 Å."}, "search": "The learned potential PET-MAD began 18 scans and 40 guesses with the bonds half made, tried tops in 64 further arrangements of the spectators, and refined the lowest. DFT tried 2 of its lowest paths, and a lower one may exist. Moves between sites, of the spectators too, are taken to be faster than the step.", "known_errors": ["Against 15 barriers of small molecules on Ru, Rh, Ir and NiAl, derived from measurements (three are those of functionals that match molecular beams, one of them RPBE), the mean absolute error was 0.41 eV (46% of the mean size) in rev-vdW-DF2, 0.50 (55%) in r²SCAN+rVV10, 0.35 (39%) in optB88-vdW and 0.16 (18%) in RPBE. On average rev-vdW-DF2 put the 7 from the gas 0.56 eV (77%) too low, the 5 splittings on the surface 0.29 eV (31%) too low and the 3 recombinations 0.28 eV (22%) too high. In rev-vdW-DF2, 29 differences between them of over 0.2 eV (0.87 on average) were 58% off, and 86% had the right sign. So rev-vdW-DF2 missed our pass mark (0.2 eV and 25%, with differences under 50% off and 85% right in sign). RPBE met it. Trends between faces are barely tested. No measured case had a halogen, a precursor or a large ligand, or was on Mo or a silicide.", "That check is of clean faces. Among spectators only two values were checked, water's binding among O on Ru and CO's barrier to burning among O on Rh (with 0.44 of a layer, against the measured 0.5), and the mean absolute error was 0.18 eV (20% of the mean size) in rev-vdW-DF2, 0.33 (37%) in r²SCAN+rVV10, 0.18 (21%) in optB88-vdW and 0.27 (30%) in RPBE. These are too few for a pass.", "A lower arrangement may exist. A fragment that is no step's reactant has seldom had such a start.", "Of 161 random states and tops on covered faces, a search twice as long from another seed found one lower by over 0.1 eV for 29 (18%), by 1.12 eV at most, and only a higher one for 25. It found one for 1 of the 2 that had none.", "In 14 random cases with no spin in the narrower cells, VASP's r²SCAN+rVV10 gave the saddles' heights over their two ends within 0.008 eV of this program's on average (1.0% of their mean size), and 0.04 eV at worst."], "outcome": "The top is a saddle that was converged on DFT's forces, with a negative curvature along its mode. DFT relaxations from its two sides gave the structures before and after it. Those could stop at 0.05 eV/Å, so either may be a shelf and no true minimum.", "top_above_the_reactants_eV": {"covered": {"rev-vdW-DF2": 1.82, "r²SCAN+rVV10": 1.76, "optB88-vdW": 1.82, "RPBE": 2.38, "range": "0.62 eV, 32% of their mean size (0.06 eV without RPBE)"}, "clean": {"rev-vdW-DF2": 1.14, "r²SCAN+rVV10": 1.11, "optB88-vdW": 1.17, "RPBE": 1.24}}, "top_above_the_products_eV": {"covered": {"rev-vdW-DF2": 2.53, "r²SCAN+rVV10": 2.99, "optB88-vdW": 2.43, "RPBE": 2.31, "range": "0.68 eV, 27% of their mean size (0.56 eV without RPBE)"}, "clean": {"rev-vdW-DF2": 1.02, "r²SCAN+rVV10": 0.95, "optB88-vdW": 1.1, "RPBE": 1.13}}, "reaction_energy_eV": {"covered": {"rev-vdW-DF2": -0.7, "r²SCAN+rVV10": -1.23, "optB88-vdW": -0.61, "RPBE": 0.07, "range": "1.30 eV, 199% of their mean size (0.62 eV without RPBE)", "signs": "differ, but only by RPBE's"}, "clean": {"rev-vdW-DF2": 0.12, "r²SCAN+rVV10": 0.16, "optB88-vdW": 0.07, "RPBE": 0.11}}, "rise_of_the_top_from_the_clean_face_eV": {"rev-vdW-DF2": 1.4, "r²SCAN+rVV10": 1.17, "optB88-vdW": 1.25, "RPBE": 2.1, "range": "0.93 eV, 63% of their mean size (0.23 eV without RPBE)", "signs": "agree"}, "rates": {"about": "By transition-state theory, at kT/h over the highest in free energy of the top and the two sides, with no tunnelling, diffusion or count of equivalent paths. Where two fragments meet, a constant is per site, and is to be multiplied by both coverages. The adsorbate's atoms vibrate harmonically on a rigid slab, with imaginary modes and those under 50 cm⁻¹ raised to that, which understates the entropy of what is loosely bound. They leave out the layer's own vibrations and the entropy of its arrangements.", "°C": [200, 300, 400], "forward": {"rev-vdW-DF2_zero_point_change_to_the_top_eV": -0.17, "rev-vdW-DF2_prefactor_over_the_top_at_300_°C_per_s": "1.8e+12", "log10_rate_constant_per_s": {"rev-vdW-DF2": [-5.4, -2.3, -0.1], "r²SCAN+rVV10": [-4.7, -1.7, 0.4], "optB88-vdW": [-5.3, -2.2, 0.0], "RPBE": [-11.4, -7.2, -4.3], "range": [6.7, 5.5, 4.7], "range_without_RPBE": [0.7, 0.6, 0.5]}}, "backward": {"rev-vdW-DF2_zero_point_change_to_the_top_eV": -0.04, "rev-vdW-DF2_prefactor_over_the_top_at_300_°C_per_s": "3.6e+12", "log10_rate_constant_per_s": {"rev-vdW-DF2": [-14.0, -9.3, -6.0], "r²SCAN+rVV10": [-18.9, -13.4, -9.5], "optB88-vdW": [-13.0, -8.5, -5.3], "RPBE": [-11.7, -7.4, -4.4], "range": [7.2, 6.0, 5.1], "range_without_RPBE": [5.9, 4.9, 4.2]}}}, "in_rev-vdW-DF2": {"apart": {"CH3CCHCCH3*": "C to 2 Al; C to 1 Al", "CH3CCHCCH2*": "C to 1 Al; C to 2 Al (×2)", "H*": "H to 1 Al and 1 Cu"}, "along_the_path": {"before": {"eV_against_the_top_on_the_structures_mesh": -0.77, "parting_C1–H4_Å": 1.11, "bonded": "C to 1 Al (×2); C to 2 Al"}, "top": {"eV_against_the_top_on_the_structures_mesh": 0.0, "parting_C1–H4_Å": 1.55, "bonded": "H to 1 Al; C to 1 Al (×2); C to 2 Al"}, "after": {"eV_against_the_top_on_the_structures_mesh": -0.94, "parting_C1–H4_Å": 2.51, "bonded": "C to 1 Al (×3); H to 2 Al; C to 2 Al"}}, "at_the_top": {"bonds_to_the_slab_Å": {"H4–Al(s)": [1.67], "C5–Al(s)": [2.01], "C6–Al(s)": [2.09], "C8–Al(s)": [2.02, 2.02]}, "own_bonds_Å": {"C1–C5": 1.4, "C5–C6": 1.46, "C6–C8": 1.53, "C8–C9": 1.55}, "bader_charge_e": -2.9, "bader_charges_e": {"C1": -0.08, "C5": -0.64, "C6": -0.51, "C8": -1.26, "C9": 0.01}, "work_function_eV": {"the_layer_alone": 4.5, "with_it": 4.37}, "wavenumbers_cm-1": "910i 139 160 183 212 238 272 285 383 420 493 548 618 750 767 834 901 950 996 1014 1058 1076 1161 1236 1309 1345 1419 1443 1449 1536 2817 2886 2927 2963 2999 3074", "to_the_nearest_spectators_Å": ["H3–O(l) 2.51", "H4–O(l) 2.84", "C8–O(l) 2.96"], "structure_Å": "C1 0.00 0.00 1.56; H2 0.67 0.27 2.39; H3 -0.52 -0.95 1.70; H4 1.25 -0.45 0.75; C5 -0.54 1.02 0.76; C6 0.26 2.24 0.67; H7 1.03 2.28 1.48; C8 -0.43 3.59 0.48; C9 -1.07 4.02 1.83; H10 -1.61 4.97 1.77; H11 -0.30 4.12 2.62; H12 -1.78 3.24 2.18; Al(s) 1.14 -1.60 -0.46; Al(s) -1.96 0.60 -0.60; Al(s) 1.52 2.34 -0.98; Al(s) 0.64 5.10 -0.32; Al(s) -1.93 3.37 -0.86; O(l) -0.29 -2.68 -0.11; O(l) 2.13 -3.05 0.02; O(l) -0.50 6.52 0.07"}}, "doubts": ["Some of these results are doubtful; see the notes after them."], "notes_on_the_results": {"doubts": ["CH3CCHCCH3*, with the layer, moves an atom of the slab by about 1.9 Å, so it doesn't simply lie on the face as that was cut.", "CH3CCHCCH2*, with the layer, moves an atom of the slab by about 2.2 Å, so it doesn't simply lie on the face as that was cut.", "H*, with the layer, moves an atom of the slab by about 1.87 Å, so it doesn't simply lie on the face as that was cut.", "The top, with the layer, moves an atom of the slab by about 2.07 Å, so it doesn't simply lie on the face as that was cut."]}, "run_times": ["a search for a fragment's layers with the learned potential PET-MAD (120 atoms): 2,505 s on 16 vCPUs (AMD EPYC).", "anneals by molecular dynamics, and relaxations with a learned potential, and not DFT (104 atoms): 102 s on one shared H100.", "relaxations with a learned potential, and not DFT (104 atoms): 1 s on one shared H100.", "rev-vdW-DF2 relaxation of a slab in our DFT code, 5 runs (104 atoms): 111 to 225 s each on 16 vCPUs (AMD EPYC).", "rev-vdW-DF2 single point on a slab in our DFT code, with a search for lower electronic states, 4 runs (104 to 116 atoms): 46 to 289 s each on 16 vCPUs (AMD EPYC).", "a search for a fragment's poses with the learned potential PET-MAD (100 atoms): 686 s on 16 vCPUs (Intel Xeon).", "a search for a step's saddles with the learned potential PET-MAD, 2 runs (100 to 116 atoms): 963 to 1,740 s each on 16 vCPUs (AMD EPYC).", "a search for a fragment's poses among spectators with the learned potential PET-MAD (116 atoms): 587 s on 16 vCPUs (AMD EPYC).", "rev-vdW-DF2 search for a saddle and its ends in our DFT code, with the learned potential PET-MAD choosing the steps (116 atoms): 1,335 s on 16 vCPUs (AMD EPYC).", "r²SCAN+rVV10 single point on a slab in our DFT code, with a search for lower electronic states, 2 runs (104 to 116 atoms): 145 to 159 s each on 16 vCPUs (AMD EPYC).", "optB88-vdW single point on a slab in our DFT code, with a search for lower electronic states, 2 runs (104 to 116 atoms): 53 to 66 s each on 16 vCPUs (AMD EPYC).", "RPBE single point on a slab in our DFT code, with a search for lower electronic states, 2 runs (104 to 116 atoms): 34 to 42 s each on 16 vCPUs (AMD EPYC).", "rev-vdW-DF2 force constants of an adsorbate by finite differences in our DFT code, 2 runs (116 atoms): 869 to 2,342 s each on 16 vCPUs (AMD EPYC, Intel Xeon)."]}